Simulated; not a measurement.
{"formula": "CuMnPtO6", "space_group": "C2/c", "property": "relaxed structure and formation energy", "method": {"name": "r²SCAN+U (U = 3 eV on Cu and 1.7 eV on Mn)", "program": "our DFT code", "known_error": "On oxides, oxysalts and halides of mono- and divalent Cu in our tests, each left out of the fit of its elements' energies, it missed measured formation enthalpies by 0.02 eV per atom on average. Its competing phases and elements may have used any of our builds. Put on one zero, their energies agreed within 0.13 meV per atom in nine of ten, but about one magnetic run in fifty ended in another state."}, "notes": ["A learned potential took the relaxation's first steps, and DFT finished it. No distortion of lower symmetry was looked for, except any that an order of spins or orbitals brings, so the crystal may be unstable against one.", "The values with spin–orbit coupling rest on a further run, with no atom moved and the spins started along c. All the others leave it out. In our tests on six compounds, our DFT code and VASP differed by 0.01 eV per atom on average in the coupling's effect on the formation energy.", "The hull is built from a list of measured and predicted phases of these elements, in the same method. Most of those were relaxed by a learned potential and then loosely by DFT, which in a few left the potential's cell as it was.", "The energies of the metals with a U, and of O₂, F₂ and Cl₂, each have a shift that is fitted to measured formation enthalpies.", "The states at the Fermi level are averaged over about 0.1 eV.", "A label such as O1 counts that element's sites, in the structure's order.", "The formation energy is relative to Cu's fitted energy, Mn's fitted energy, fcc Pt and O₂'s fitted energy.", "Our list of phases has no other structure of this formula, so none was compared.", "The magnetic orders were compared without spin–orbit coupling, which is strong on Pt, and can change which is lowest.", "r²SCAN+U can choose the wrong magnetic order, or give one to a crystal that really has none.", "With a U, an order of the d orbitals can distort a crystal far more than it really does."], "caution": "Some of these results are doubtful; see the notes after them.", "structure": {"cell": {"a": 4.927, "b": 8.73, "c": 8.549, "beta": 92.43}, "sites": [["Cu", "4a", 0, 0, 0], ["Mn", "4e", 0, 0.3428, 0.25], ["Pt", "4e", 0, 0.6745, 0.25], ["O", "8f", 0.159, 0.4986, 0.8716], ["O", "8f", 0.1754, 0.1877, 0.3709], ["O", "8f", 0.19, 0.1657, 0.8723]], "relaxed_in": "r²SCAN+U (U = 3 eV on Cu and 1.7 eV on Mn)", "before_relaxation": {"source": "a calculated one from the Alexandria database", "space_group": "P-31c", "cell": {"a": 5.036, "c": 8.636}, "sites": [["Cu", "2b", 0, 0, 0], ["Mn", "2c", "1/3", "2/3", 0.25], ["Pt", "2d", "2/3", "1/3", 0.25], ["O", "12i", 0.0092, 0.3551, 0.1261]]}}, "values": {"formation_energy_eV_per_atom": -0.908, "energy_above_hull_meV_per_atom": 126, "band_gap_eV": 0.0, "states_at_fermi_level_per_eV_per_atom": 0.25, "unenhanced_sommerfeld_coefficient_mJ_per_K2_per_mol_of_atoms": 0.6, "density_g_per_cm3": 7.4, "volume_Å3_per_atom": 10.21, "magnetic_order": "ferrimagnetic", "kind_of_order_is_decided_in_this_method": false, "net_moment_μB_per_formula_unit": 0.0, "formation_energy_with_spin_orbit_eV_per_atom": -0.922, "band_gap_with_spin_orbit_eV": 0.0, "states_at_fermi_level_with_spin_orbit_per_eV_per_atom": 0.29, "dimensions_of_bonding": 3, "is_polar": false, "nearest_neighbours_Å": {"Mn–O": 1.88, "Pt–O": 1.94, "Cu–O": 1.97}, "neighbours": {"Cu": "6 O (2 at 1.97, 2 at 2.06 and 2 at 2.18 Å) [CuO₆ octahedron, uneven bonds, angles 84 to 96°]", "Mn": "6 O (2 at 1.88 and 4 at 1.89 Å) [MnO₆ octahedron, angles 85 to 93°]", "Pt": "6 O (2 at 1.94, 2 at 1.96 and 2 at 1.98 Å) [PtO₆ octahedron, angles 80 to 95°]", "O1": "1 Mn at 1.88 Å, 1 Cu at 1.97 Å and 1 Pt at 1.98 Å", "O2": "1 Mn at 1.89 Å, 1 Pt at 1.94 Å and 1 Cu at 2.18 Å", "O3": "1 Mn at 1.89 Å, 1 Pt at 1.96 Å and 1 Cu at 2.06 Å"}, "shortest_distances_of_other_pairs_Å": {"Mn–Pt": 2.87, "Cu–Mn": 3.47, "Cu–Pt": 3.54}, "lowest_mixture_of_other_formulas": [{"formula": "MnO2", "space_group": "P4_2/mnm", "share_of_atoms": 0.333, "formation_energy_eV_per_atom": -1.836, "structure_is_from": "the Materials Project"}, {"formula": "PtO2", "space_group": "Pnnm", "share_of_atoms": 0.333, "formation_energy_eV_per_atom": -0.724, "structure_is_from": "the Materials Project"}, {"formula": "CuO", "space_group": "C2/c", "share_of_atoms": 0.222, "formation_energy_eV_per_atom": -0.813, "structure_is_from": "the Materials Project"}, {"formula": "O2", "share_of_atoms": 0.111}], "energy_above_that_mixture_meV_per_atom": 126}, "notes_on_the_results": {"notes": ["Another order lies about as low in the rougher runs, and the net moment is small, so the kind of order isn't decided.", "The crystal's relaxation began in space group P-31c with 18 atoms in the primitive cell, and didn't keep that symmetry.", "Through its 6 O, Cu shares corners with 6 Mn and 6 Pt. Through its 6 O, Mn shares edges with 3 Pt, and corners with 6 Cu. Through its 6 O, Pt shares edges with 3 Mn, and corners with 6 Cu.", "Occupations of the d shells' natural orbitals, out of 1 for each spin, with U = 3 eV on Cu and 1.7 eV on Mn: Cu, majority 1.00, 0.99 × 4 and minority 0.99 × 3, 0.88, 0.36; Mn, majority 0.98 × 2, 0.97, 0.51 × 2 and minority 0.32 × 2, 0.13 × 2, 0.12.", "The electrons with a U may settle in several states, and this is the lowest that a search found in this cell. The orbitals with a U have less symmetry than the starting structure, and the atoms were free to follow.", "It has no gap, as the valence and conduction bands overlap, by at least 0.29 eV.", "With spin–orbit coupling it has no gap, as the valence and conduction bands, of both spins together, overlap by at least 0.21 eV. Without it there is none, as they overlap by at least 0.29 eV. The two overlaps come from different k-points, so a change in them needn't all be the coupling's.", "The crystal comes out as a metal with its U, which suits insulators: a U favours moments, and an order of charges or orbitals that would open a gap can be missed."]}, "run_times": {"relaxation_and_ground_state": ["The learned potential PET-OMat, first guess at the structure, which DFT may not use (18 atoms): 11 s on 4 vCPUs (AMD EPYC).", "Our DFT code, r²SCAN+U single point, 19 runs (18 atoms): from 13 s (32 k-points, spin-polarised, light settings) to 47 s (75 k-points, spin-polarised) on 4 vCPUs (AMD EPYC), summing to 8.0 min.", "Our DFT code, r²SCAN+U single point, 26 runs (spin-polarised): from 13 s (18 atoms, 160 k-points, light settings) to 2.0 min (18 atoms, 500 k-points) on 16 vCPUs (AMD EPYC), summing to 14 min.", "Our DFT code, r²SCAN+U search for the lowest filling of the orbitals, 3 runs (18 atoms, 18 k-points, spin-polarised, light settings): 19 s to 6.7 min each on 4 vCPUs (AMD EPYC), summing to 10 min.", "Our DFT code, r²SCAN+U relaxation, 4 runs (18 atoms, spin-polarised): from 38 s (245 k-points, 6 steps) to 78 s (245 k-points, 7 steps) on 16 vCPUs (AMD EPYC), summing to 3.8 min.", "Our DFT code, r²SCAN+U single point, 5 runs (18 atoms, 160 k-points, spin-polarised, light settings): 34 s to 2.0 min each on 16 vCPUs (AMD EPYC), summing to 4.8 min.", "Our DFT code, r²SCAN+U single point with band energies, 5 runs (18 atoms, 500 k-points, spin-polarised): from 31 s (bands at 51 k-points) to 50 s (bands at 358 k-points) on 16 vCPUs (AMD EPYC), summing to 3.0 min.", "Our DFT code, r²SCAN+U single point with density of states (18 atoms, 108 k-points, 864-point k-mesh for the density of states, spin-polarised): 24 s on 16 vCPUs (AMD EPYC).", "Our DFT code, r²SCAN+U+SOC single point with density of states (18 atoms, 108 k-points, 864-point k-mesh for the density of states): 1.8 min on 16 vCPUs (AMD EPYC).", "Our DFT code, r²SCAN+U+SOC single point with band energies (18 atoms, 108 k-points, bands at 22 k-points): 53 s on 16 vCPUs (AMD EPYC).", "Together these used 9.0 vCPU-hours."]}}